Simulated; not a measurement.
{"formula": "HfRuRhZn", "space_group": "Pmmm", "property": "optical response and colour of a metal", "method": {"name": "r²SCAN", "program": "dft", "known_error": "In our tests on 21 metals, its reflectance near 633 nm missed the measured one by 4 percentage points in the median, but by 19 to 28 in copper, TiN and AuAl₂, and in an earlier test by 38 in VN."}, "notes": ["The spectrum is that of independent particles, without local fields or spin–orbit coupling. The free electrons' damping isn't calculated, but taken as 0.1 eV. The transitions between bands are smeared by 0.1 eV, and their lifetimes, which would smooth peaks and dips, are left out.", "A reflectance is a flat surface's at normal incidence, and the colour is that of its mirror reflection in daylight. They and ε are means over polarisations. The film is free-standing and has that mean ε, and the sunlight is AM1.5G. The sphere is far smaller than the wavelength, and a value for a range is a mean over photon energy. The dip is the lowest clear local minimum from 390 to 750 nm, and its place is only rough.", "The lowest plasmon is taken as the first energy at which ε₁ rises through zero with an ε₂ under 2, or under 5 if that zero is sharp. The strongest peak of energy loss can lie far higher. Over 8 eV ε₁ often grazes zero, so the plasmon can be many eV wide, and another zero could have counted. Its energy hasn't been tested against measurement."], "structure": {"cell": {"a": 3.309, "b": 4.256, "c": 4.264}, "sites": [["Hf", "1a", 0, 0, 0], ["Ru", "1f", 0.5, 0.5, 0], ["Rh", "1d", 0.5, 0, 0.5], ["Zn", "1g", 0, 0.5, 0.5]], "relaxed_in": "r²SCAN", "starting_structure": "a calculated one from the Alexandria database"}, "values": {"unscreened_plasma_energy_of_free_electrons_eV": 4.61, "least_unscreened_plasma_energy_over_polarisations_eV": 4.26, "polarisation_of_plasmon_and_onset": "along c", "lowest_plasmon_eV": 14.1, "interband_onset_eV": null, "reflectance_percent": {"450 nm": 48, "550 nm": 51, "633 nm": 43, "650 nm": 42}, "permittivity_at_633_nm": {"ε1": 13, "ε2": 14}, "dip_in_reflectance": {"wavelength_nm": 720, "reflectance_percent": 40}, "interband_ε2": {"0.5 eV": 56, "0.75 eV": 37, "1 eV": 23, "1.25 eV": 18, "1.5 eV": 14, "2 eV": 15, "3 eV": 18, "5 eV": 13}, "colour_CIELAB": {"L*": 76, "a*": -5, "b*": 1, "C*": 6}, "sunlight_absorbed_by_an_opaque_piece_percent": 47, "daylight_through_a_10_nm_film_percent": 21, "width_of_hyperbolic_range_eV": 0.0, "absorption_of_a_small_sphere_in_water_um2_per_um3": {"400 to 700 nm": 10, "700 to 1350 nm": 7.4}, "mean_interband_ε2_from_800_to_2500_nm": 28}, "ground_state": {"method": "r²SCAN", "program": "dft", "energy_above_hull_meV_per_atom": 48, "magnetic_order": "none"}, "notes_on_the_results": {"notes": ["The free electrons' plasma energy is 4.61 eV (4.3 along a, 4.6 along b and 4.9 along c). The plasmon is given for light polarised along c, where the crystal conducts best. That polarisation's ε₁ first rises through zero at 1.49 eV, but with an ε₂ of 11 that is too damped to count as a plasmon. The lowest zero that is sharp, or has little loss, is the plasmon at 14.10 eV.", "Up to 8 eV, the mean ε₂ of the transitions between bands has a local peak of 23 at 2.3 eV. For light polarised along c, the ε₂ of the transitions between bands is already over 1 at 0.3 eV, the lowest energy that is looked at, so no onset is given. A clear window, in which it stays under 1 just above the plasmon, is looked for only where the plasmon lies under 5 eV.", "At 633 nm, depending on the polarisation, it reflects 45% along a, 42% along b and 43% along c, a contrast of 3 points.", "Between 0.5 and 5 eV, a small sphere of it in water absorbs with its most prominent peak at 1.52 eV, where its cross-section for each volume is 10 μm² per μm³ and ε is 1.0 + 11i for the polarisation that absorbs most. By 5 eV that cross-section has risen further, to 41. The sphere's plasmon needs ε₁ near −3.5 and a small ε₂.", "From 1.20 eV to 1.48 eV, ε₁ is negative for one polarisation and positive for another, and that is the widest of several such stretches. But to count as hyperbolic it has to be larger in size than ε₂ in both, and no such range is 0.05 eV wide. Within that stretch it comes nearest at 1.40 eV, where ε is 4.7 + 20i along a, −1.4 + 14i along b and −3.3 + 14i along c."]}, "run_times": {"this_property": ["r²SCAN single point with independent-particle optics (4 atoms, 882 k-points, 441-point k-mesh for the optics, 71 bands, k·p interpolation between the k-points): 70 s on 4 vCPUs (Intel Xeon)."]}}